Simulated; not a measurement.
{"material": "amorphous Si₅₉La₂₇Al₁₄ oxynitride with 18% N", "family": "silicate glasses and oxynitrides", "design": {"base": "Si", "second": "Al", "second_percent": 14, "third": "La", "third_percent": 27, "fourth": null, "fourth_percent": 0, "nitrogen": 18}, "nominal_atomic_percent": {"Al": 5.29, "La": 10.2, "N": 11.2, "O": 51.02, "Si": 22.29}, "method": "One cell of this glass, which learned potentials quenched from the melt and DFT then relaxed. One cell's values scatter about the glass's. Springs kept the hot anions from pairing. So fast a quench leaves more disorder than a real glass has, and the composition may really crystallise or unmix. VASP then calculated the cells in r²SCAN+rVV10 at one k-point, without spin. A cell counts as relaxed if no force is over 0.15 eV/Å. A learned potential proposes how the ions follow a strain or a field, and directions in which it slides are pinned. That can leave one cell's modulus a fifth too high. The moduli are Voigt's averages, an upper bound. Neighbours are counted within 1.32 times the cation's usual distance to its three nearest anions, and their means are over the cations. The mean bond length averages each kind of bond's median. The formation energy is from the elements' crystals and molecules, whose runs had their own cutoff and k-meshes, with no correction. The electrons' responses are plain r²SCAN's. The spectrum is of independent electrons on a finer mesh, with the empty bands raised by HSE06's shift. Tauc's line is fitted where α is 30,000 to 200,000 per cm, and no gap is given where it ends well below the cells' lowest transitions. The index is at 633 nm, from ε∞ in a finite field, with that spectrum's dispersion.", "check_against_measurements": {"summary": "Against measurements on dense films and bulk glasses of oxides and oxynitrides, this method's mean error, and its root-mean-square error in a change, were: density 1% low and 5% (45 cases); Young's modulus 18% low and 21% (29 cases); index 1% high and 3% (34 cases); dielectric constant κ 3% low and 37% (76 cases); Tauc gap 13% low and 23% (31 cases, and 1 with no value). Over amorphous materials of all sorts, they were 1% high and 2% for 50 bond lengths, and 1% high and 13% for 53 coordination numbers. No formation energy or thermal conductivity was compared.", "properties": {"density": {"bar": "met", "least_change_taken_as_resolved": "12%"}, "Young's modulus": {"bar": "missed, with an error in a change of 21% (23% among films), against a bar of 11% and 64% for predicting no change", "least_change_taken_as_resolved": "26%"}, "refractive index": {"bar": "missed, with an error in a change of 4.1% among films, against a bar of 3.5% and 19% for predicting no change", "least_change_taken_as_resolved": "7%"}, "dielectric constant κ": {"bar": "missed, with an error in a change of 37% (45% among films), against a bar of 15% and 90% for predicting no change", "least_change_taken_as_resolved": "45%"}, "Tauc gap": {"bar": "missed, with an error in a change of 23%, against a bar of 9% and 39% for predicting no change", "least_change_taken_as_resolved": "26%"}, "mean bond length": {"bar": "missed, with an error in a change of 2.7% among films, against a bar of 2% and 22% for predicting no change", "least_change_taken_as_resolved": "4%"}, "mean coordination number": {"bar": "missed, with an error in a change of 13% (15% among films), against a bar of 10% and 69% for predicting no change", "least_change_taken_as_resolved": "17%"}}}, "atoms_in_the_cell": {"Al": 6, "La": 11, "N": 11, "O": 53, "Si": 22}, "density_g_per_cm3": 3.897, "youngs_modulus_gpa": 85.728, "mean_coordination": 4.974, "mean_bond_length_angstrom": 2.041, "formation_energy_ev_per_atom": -2.891, "bulk_modulus_gpa": 67.127, "shear_modulus_gpa": 33.301, "failures": [], "structure_from_the_learned_potential": {"cubic_cell_side_angstrom": 11.221, "positions_angstrom": {"Al": [[7.899, 10.943, 3.703], [1.046, 8.645, 9.102], [9.528, 9.742, 9.898], [5.195, 0.892, 7.263], [6.321, 5.866, 3.152], [6.328, 2.003, 4.699]], "La": [[5.304, 9.62, 9.978], [5.968, 4.015, 8.031], [1.467, 8.448, 5.65], [10.556, 9.556, 2.162], [8.553, 0.65, 7.361], [7.966, 1.382, 0.545], [0.02, 1.054, 10.792], [3.459, 4.982, 10.709], [8.261, 7.835, 5.159], [4.813, 8.92, 3.239], [10.041, 6.614, 10.556]], "N": [[5.852, 2.104, 2.881], [3.749, 0.138, 2.355], [9.071, 8.074, 8.821], [10.285, 10.938, 8.759], [2.914, 0.826, 10.765], [4.846, 1.73, 5.688], [5.612, 0.812, 0.375], [0.754, 4.579, 7.407], [6.129, 8.098, 8.023], [9.463, 5.947, 7.125], [5.803, 4.778, 1.808]], "O": [[4.791, 6.311, 3.965], [9.529, 10.768, 0.183], [11.139, 0.501, 6.373], [0.171, 7.48, 3.38], [3.399, 9.512, 0.65], [1.239, 5.602, 10.111], [9.025, 1.947, 9.7], [3.442, 1.406, 7.694], [0.531, 10.263, 4.259], [5.136, 10.414, 7.497], [5.693, 4.772, 10.298], [9.038, 8.048, 0.999], [6.43, 10.762, 2.693], [1.264, 1.066, 8.635], [1.154, 10.897, 1.239], [10.512, 4.113, 9.74], [10.519, 2.253, 1.408], [1.347, 9.816, 7.771], [11.077, 8.784, 10.409], [7.816, 5.48, 4.043], [2.572, 8.283, 9.842], [5.95, 8.859, 5.275], [2.32, 5.782, 2.825], [1.468, 7.675, 1.124], [7.497, 0.715, 5.056], [4.013, 2.981, 1.017], [9.112, 0.604, 2.744], [2.634, 5.606, 5.427], [11.192, 1.67, 4.001], [2.241, 0.716, 5.269], [6.856, 7.465, 2.619], [4.23, 2.554, 9.682], [0.4, 7.319, 8.186], [2.43, 3.167, 5.957], [3.487, 4.757, 7.889], [3.671, 8.464, 6.445], [8.73, 9.433, 3.717], [7.93, 4.396, 9.037], [1.818, 3.166, 9.62], [7.27, 3.387, 5.378], [8.912, 3.096, 3.287], [7.629, 10.081, 9.374], [9.668, 3.179, 7.506], [9.971, 4.228, 5.21], [6.491, 1.729, 8.044], [8.063, 9.625, 6.828], [3.924, 6.997, 0.458], [3.92, 3.911, 3.564], [7.792, 3.599, 0.39], [10.334, 8.307, 6.202], [2.633, 8.25, 3.482], [7.547, 6.224, 0.328], [6.447, 8.721, 0.43]], "Si": [[2.779, 8.066, 0.201], [10.297, 4.568, 6.775], [8.493, 4.062, 4.523], [3.22, 1.785, 5.979], [10.114, 7.413, 7.552], [10.028, 1.969, 2.897], [7.652, 8.853, 8.203], [5.197, 8.883, 6.763], [0.664, 0.496, 4.889], [7.463, 7.694, 1.095], [1.6, 7.255, 2.722], [6.735, 4.779, 0.341], [2.371, 4.593, 6.734], [3.425, 5.41, 3.984], [4.327, 1.764, 11.129], [9.162, 3.411, 9.067], [2.745, 11.01, 1.054], [4.935, 3.427, 2.357], [2.691, 1.754, 9.194], [0.396, 11.137, 7.844], [0.81, 4.401, 9.129], [5.326, 0.643, 2.12]]}}, "structure_relaxed_by_dft": {"cubic_cell_side_angstrom": 11.214, "positions_angstrom": {"Al": [[7.901, 10.932, 3.7], [1.062, 8.643, 9.094], [9.535, 9.729, 9.903], [5.195, 0.884, 7.237], [6.313, 5.871, 3.151], [6.337, 1.998, 4.699]], "La": [[5.27, 9.618, 9.972], [5.952, 4.006, 8.048], [1.465, 8.428, 5.646], [10.562, 9.559, 2.147], [8.553, 0.629, 7.37], [7.961, 1.36, 0.554], [0.026, 1.081, 10.774], [3.453, 4.978, 10.736], [8.274, 7.834, 5.136], [4.804, 8.913, 3.237], [10.036, 6.593, 10.556]], "N": [[5.865, 2.102, 2.876], [3.756, 0.132, 2.355], [9.076, 8.072, 8.826], [10.302, 10.928, 8.766], [2.929, 0.816, 10.758], [4.841, 1.695, 5.653], [5.616, 0.804, 0.377], [0.758, 4.574, 7.408], [6.113, 8.117, 8.027], [9.464, 5.94, 7.153], [5.792, 4.779, 1.807]], "O": [[4.789, 6.312, 3.973], [9.544, 10.766, 0.187], [11.13, 0.505, 6.374], [0.153, 7.448, 3.386], [3.371, 9.502, 0.67], [1.224, 5.601, 10.122], [9.006, 1.937, 9.692], [3.457, 1.424, 7.683], [0.518, 10.257, 4.253], [5.11, 10.407, 7.476], [5.676, 4.787, 10.299], [9.024, 8.058, 0.969], [6.432, 10.754, 2.7], [1.281, 1.073, 8.62], [1.144, 10.918, 1.236], [10.509, 4.091, 9.737], [10.505, 2.27, 1.397], [1.37, 9.815, 7.762], [11.087, 8.782, 10.402], [7.799, 5.484, 4.054], [2.59, 8.285, 9.836], [5.971, 8.854, 5.268], [2.316, 5.768, 2.807], [1.434, 7.671, 1.119], [7.502, 0.707, 5.06], [4.011, 2.973, 1.028], [9.112, 0.607, 2.747], [2.615, 5.613, 5.415], [11.182, 1.686, 4.004], [2.23, 0.716, 5.27], [6.85, 7.462, 2.608], [4.234, 2.561, 9.68], [0.414, 7.319, 8.179], [2.439, 3.171, 5.944], [3.49, 4.756, 7.875], [3.673, 8.461, 6.388], [8.73, 9.423, 3.696], [7.927, 4.402, 9.029], [1.825, 3.169, 9.617], [7.263, 3.387, 5.385], [8.903, 3.102, 3.288], [7.635, 10.078, 9.381], [9.662, 3.168, 7.499], [9.962, 4.243, 5.207], [6.487, 1.723, 8.02], [8.063, 9.606, 6.835], [3.901, 6.988, 0.495], [3.932, 3.909, 3.582], [7.767, 3.582, 0.376], [10.329, 8.298, 6.205], [2.623, 8.238, 3.462], [7.543, 6.222, 0.322], [6.415, 8.721, 0.425]], "Si": [[2.76, 8.059, 0.209], [10.291, 4.567, 6.775], [8.485, 4.066, 4.528], [3.224, 1.786, 5.962], [10.114, 7.408, 7.561], [10.021, 1.977, 2.891], [7.647, 8.839, 8.217], [5.198, 8.875, 6.75], [0.654, 0.498, 4.886], [7.447, 7.697, 1.082], [1.58, 7.235, 2.715], [6.724, 4.777, 0.346], [2.364, 4.595, 6.725], [3.418, 5.41, 3.976], [4.337, 1.763, 11.124], [9.15, 3.403, 9.059], [2.74, 11.01, 1.063], [4.94, 3.425, 2.365], [2.705, 1.757, 9.187], [0.413, 11.132, 7.838], [0.813, 4.398, 9.126], [5.328, 0.64, 2.123]]}}, "run_times": ["melt and quench on the learned potential PET-MAD-S 1.6 (with VASP's single points, to correct its pressure), 6 runs (98 to 103 atoms): 5,913 to 7,333 s each on 4 vCPUs (AMD EPYC).", "r²SCAN+rVV10 relaxation in VASP, 6 runs (98 to 103 atoms): 288 to 1,149 s each on 16 vCPUs (AMD EPYC).", "r²SCAN response to a field in VASP, 4 runs (98 atoms): 1,122 to 1,870 s each on 16 vCPUs (AMD EPYC, Intel Xeon).", "r²SCAN+rVV10 force constants in VASP, 4 runs (98 atoms): 475 to 1,328 s each on 16 vCPUs (AMD EPYC).", "r²SCAN+rVV10 elastic constants in VASP, 6 runs (98 to 103 atoms): 839 to 1,720 s each on 16 vCPUs (AMD EPYC, Intel Xeon).", "HSE06 levels in VASP, 4 runs (98 atoms): 164 to 335 s each on 16 vCPUs (AMD EPYC).", "r²SCAN optical spectrum in VASP, 4 runs (98 atoms): 701 to 1,345 s each on 16 vCPUs (AMD EPYC)."]}